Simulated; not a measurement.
{"formula": "BaSrNb4O12", "space_group": "P4/mmm", "property": "surface energy and band edges", "of": {"face": "(2 1 1)", "terminations": ["half a plane of O, with 2 Nb at 0.59 Å beneath it as cut", "half a plane of O, with 2 Nb at 0.59 Å beneath it as cut"]}, "method": {"name": "r²SCAN on a slab, with HSE06 for the band edges that are marked so", "program": "dft", "known_error": "In our tests on ten faces, ionisation energies were on average 0.4 eV off in HSE06 and 0.8 in r²SCAN, and up to 1.1 and 1.7 too low (MgO), and seven faces' affinities 0.3 and 0.4 eV off on average, and up to 0.9 and 1.2; the surface energy is untested."}, "notes": ["The cut leaves half of one plane on each side, and a face that ends in a whole plane can have very different values.", "The slab's two sides end in the same planes, but their atoms may lie differently, so its energy and stress are their means, and any pair of numbers has one for each.", "The slab is bare and stoichiometric. A learned potential (PET-OMat) chose its cut and starting positions, from which r²SCAN relaxed it, with its middle held. A reconstruction may have been missed.", "The remaining notes are on the crystal's structure and ground state.", "The gap in r²SCAN is typically 20 to 30% too narrow, by our tests."], "caution": "Some of these results are doubtful; see the notes after them.", "structure": {"cell": {"a": 5.622, "c": 7.949}, "sites": [["Ba", "1a", 0, 0, 0], ["Sr", "1d", 0.5, 0.5, 0.5], ["Nb", "4i", 0, 0.5, 0.252], ["O", "2e", 0, 0.5, 0.5], ["O", "2f", 0, 0.5, 0], ["O", "8r", 0.2518, 0.2518, 0.2546]], "relaxed_in": "r²SCAN", "starting_structure": "a calculated one from the Materials Project", "slab": {"atoms": 144, "thickness_A": 19.2, "surface_cell": {"a": 9.74, "b": 11.24, "gamma": 106.8}}}, "values": {"mean_surface_energy_J_per_m2": 0.71, "ionisation_energy_eV": [6.73, 6.73], "electron_affinity_eV": [4.84, 4.85], "ionisation_energy_hse06_eV": [7.45, 7.45], "electron_affinity_hse06_eV": [4.68, 4.69], "mean_tensile_surface_stress_averaged_over_directions_N_per_m": 0.4, "outer_atoms_move_out_from_slab_middle_A": [{"O": {"least": -0.08, "greatest": 0.52}}, {"O": {"least": -0.08, "greatest": 0.52}}]}, "ground_state": {"method": "r²SCAN", "program": "dft", "energy_above_hull_meV_per_atom": 86, "magnetic_order": "none"}, "notes_on_the_results": {"notes": ["Relaxing moves O atoms by up to 1.5 Å, so the values are of a face that has rearranged, and may no longer end as it was cut.", "The surface energy isn't converged with thickness: a thinner slab gives 0.77 J/m².", "Relaxed in a learned potential, the crystal itself gains a little by distorting, which may have lowered this surface energy by up to 0.05 J/m².", "The cut breaks 9.5 Nb–O (1.97 to 2.00 Å), 7.6 Ba–O (2.81 to 2.85 Å) and 5.7 Sr–O (2.77 to 2.81 Å) bonds per nm², for the two new faces together."]}, "run_times": {"this_property": ["The learned potential PET-OMat, first guess at the structure, which DFT may not use (18 atoms): 10 s on 4 vCPUs (AMD EPYC).", "The learned potential PET-OMat, screening and relaxations of candidate slabs, 4 runs (at most 128 atoms): from 61 s (1 face) to 8.7 min (12 faces) on 16 vCPUs (AMD EPYC), summing to 13 min.", "r²SCAN single point, 16 runs: from 14 s (36 atoms, 12 k-points, cell with vacuum) to 5.0 min (90 atoms, 49 k-points, cell with vacuum) on 16 vCPUs, summing to 16 min.", "r²SCAN single point, 5 runs: from 9 s (18 atoms, 60 k-points) to 52 s (18 atoms, 66 k-points) on 4 vCPUs, summing to 2.5 min.", "r²SCAN relaxation in a fixed cell, 8 runs (cell with vacuum): from 22 s (36 atoms, 9 k-points, 9 steps) to 2.1 min (144 atoms, 4 k-points, 9 steps) on 16 vCPUs, summing to 9.7 min.", "r²SCAN single point with band energies, 4 runs (cell with vacuum): from 72 s (54 atoms, 12 k-points, bands at 22 k-points) to 3.8 min (144 atoms, 6 k-points, bands at 14 k-points) on 16 vCPUs, summing to 9.4 min.", "r²SCAN single point with band energies (18 atoms, 32 k-points, bands at 1 k-point): 15 s on 4 vCPUs (Intel Xeon).", "HSE06 single point, 5 runs: from 18 s (18 atoms, 32 k-points) to 4.7 min (72 atoms, 6 k-points, cell with vacuum) on 16 vCPUs, summing to 13 min.", "Together these used 16 vCPU-hours.", "These runs were for 5 cuts of its faces together."]}}